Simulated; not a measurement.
{"formula": "LaCuC", "space_group": "C2/m", "property": "optical response and colour of a metal", "method": {"name": "r²SCAN", "program": "dft", "known_error": "In our tests on 21 metals, its reflectance near 633 nm missed the measured one by 4 percentage points in the median, but by 19 to 28 in copper, TiN and AuAl₂, and in an earlier test by 38 in VN."}, "notes": ["The spectrum is that of independent particles, without local fields or spin–orbit coupling. The free electrons' damping isn't calculated, but taken as 0.1 eV. The transitions between bands are smeared by 0.1 eV, and their lifetimes, which would smooth peaks and dips, are left out.", "A reflectance is a flat surface's at normal incidence, and the colour is that of its mirror reflection in daylight. They and ε are means over polarisations. The film is free-standing and has that mean ε, and the sunlight is AM1.5G. The sphere is far smaller than the wavelength, and a value for a range is a mean over photon energy.", "r²SCAN puts the filled d bands of Cu too high, so any transitions from them begin too low, in a true metal by some tenths of an eV. r²SCAN misplaces the f levels of La, so the transitions from or to them are unreliable.", "The lowest plasmon is taken as the first energy at which ε₁ rises through zero with an ε₂ under 2, or under 5 if that zero is sharp. The strongest peak of energy loss can lie far higher. Over 8 eV ε₁ often grazes zero, so the plasmon can be many eV wide, and another zero could have counted. Its energy hasn't been tested against measurement."], "structure": {"cell": {"a": 7.521, "b": 4.016, "c": 7.728, "beta": 104.04}, "sites": [["La", "4i", 0.0812, 0, 0.288], ["Cu", "4i", 0.3399, 0, 0.0059], ["C", "4i", 0.415, 0, 0.4517]], "relaxed_in": "r²SCAN", "starting_structure": "a calculated one from the Alexandria database"}, "values": {"unscreened_plasma_energy_of_free_electrons_eV": 3.57, "least_unscreened_plasma_energy_over_polarisations_eV": 2.75, "polarisation_of_plasmon_and_onset": "in the direction in which the crystal conducts best", "lowest_plasmon_eV": 12.61, "interband_onset_eV": null, "reflectance_percent": {"450 nm": 36, "550 nm": 43, "633 nm": 51, "650 nm": 52}, "permittivity_at_633_nm": {"ε1": -2.9, "ε2": 9.5}, "interband_ε2": {"0.5 eV": 56, "0.75 eV": 30, "1 eV": 23, "1.25 eV": 18, "1.5 eV": 14, "2 eV": 9.1, "3 eV": 8.0, "5 eV": 5.5}, "plasmonic_quality_−ε1/ε2_at_633_nm": 0.3, "colour_CIELAB": {"L*": 72, "a*": 4, "b*": 8, "C*": 9}, "sunlight_absorbed_by_an_opaque_piece_percent": 47, "daylight_through_a_10_nm_film_percent": 46, "width_of_hyperbolic_range_eV": 0.0, "absorption_of_a_small_sphere_in_water_um2_per_um3": {"400 to 700 nm": 25, "700 to 1350 nm": 8.0}, "mean_interband_ε2_from_800_to_2500_nm": 25}, "ground_state": {"method": "r²SCAN", "program": "dft", "energy_above_hull_meV_per_atom": 28, "magnetic_order": "none"}, "notes_on_the_results": {"notes": ["The free electrons' plasma energy is 3.57 eV (4.1 nearly perpendicular to the bc plane, 3.8 along b and 2.7 at 4° from c). The plasmon is given for light polarised in the direction in which the crystal conducts best. That polarisation's ε₁ first rises through zero at 4.32 eV, but with an ε₂ of 4.8 that is too damped to count as a plasmon. With such a loss a zero counts only if its width is under a fifth of its energy, and this one's width is 3.27 eV. The lowest zero that is sharp, or has little loss, is the plasmon at 12.61 eV.", "For light polarised in the direction in which the crystal conducts best, the ε₂ of the transitions between bands is already over 1 at 0.3 eV, the lowest energy that is looked at, so no onset is given. A clear window, in which it stays under 1 just above the plasmon, is looked for only where the plasmon lies under 5 eV.", "At 633 nm, by axis, ε is −7.4 + 8.7i along a, −3.5 + 9.5i along b and 2.2 + 10i perpendicular to the ab plane. Depending on the polarisation, the reflectance runs from 39 to 63%, a contrast of 24 points.", "The absorption of a small sphere of it in water has no strong, clear peak between 0.5 and 5 eV, but rises to 69 μm² per μm³ by 5 eV. The sphere's plasmon needs ε₁ near −3.5 and a small ε₂.", "From 0.98 eV to 4.36 eV, ε₁ is negative for one polarisation and positive for another, and that is the widest of several such stretches. But to count as hyperbolic it has to be larger in size than ε₂ in both, and no such range is 0.05 eV wide. Within that stretch it comes nearest at 3.49 eV, where ε is −2.1 + 6.6i at 4° from a and 3.1 + 9.7i nearly perpendicular to the ab plane."]}, "run_times": {"this_property": ["r²SCAN single point with independent-particle optics (6 atoms, 576 k-points, 288-point k-mesh for the optics, 94 bands, k·p interpolation between the k-points): 80 s on 4 vCPUs (AMD EPYC)."]}}